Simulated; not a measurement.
{"what": "Modifying a surface, as before an etch: added HCl, on bare β-Si₃N₄(10-10)", "coverage": "6 HCl molecules in the cell, which is 4.5 per nm², or 1 for each (1×1) cell of the unreconstructed face", "series": "The coverage changes, through 1, 2, 3, 4, 6 and 9 in the cell.", "method": "Plane-wave PAW DFT in our DFT code, with a smooth cutoff centred on 570 eV, a Γ-centred 2×2 mesh, a dipole correction, and Gaussian smearing of 0.02 eV, extrapolated to zero. Slabs and gases were relaxed in r²SCAN+rVV10. RPBE, rev-vdW-DF2 and HSE06 are single points on the r²SCAN+rVV10 structures and lattice, and of those only rev-vdW-DF2 has dispersion. The cell keeps the untreated lattice, so a modified layer can be strained. Energies have no zero-point, thermal or spin–orbit terms, and none is a barrier. Each slab's energy had a search for lower electronic states, spin-polarised ones included (a lighter one in HSE06). Each gas is the lowest of a few shapes, in each functional's own lowest spin, which needn't be the measured ground state.", "starting_surface": "H₁₂N₄₈Si₃₆, over 132.4 Å². The slab was cut from the bulk crystal, with six planes of Si. Its lowest layers are held at the bulk's places, and their cut bonds are capped with H. Its top was annealed with the learned potential PET-MAD-S 1.6, and r²SCAN+rVV10 then chose among several forms. This is the cleaved face, on which half of the threefold Si atoms have sunk towards a fourth N. It has states in the gap.", "search": "Basin hopping with short anneals, on the learned potentials PET-MAD-XS and PET-MAD-S (1.6), which have no spin, tried 18,769 structures, with the added atoms on the surface, in its bonds and beneath it. From the lowest, 200 more were tried on another learned potential. The lowest structures from other starting surfaces, at a lower coverage (repeated at other sites), at a neighbouring coverage (after a further search) and with other added elements were also tried here, first on a learned potential. The surface's own atoms could move, but none was added or lost. A structure didn't count if a molecule had come off (but for a hydride that hydrogen bonds hold), if two like added atoms had bonded, if one lay among the held atoms, or if it stood over 6 Å above the starting top. DFT calculated 15 of them and relaxed 5, with PET-MAD-S choosing the optimiser's steps. The lowest in this cell needn't be the real surface's form, nor one that it can reach.", "known_errors": "This surface's values haven't been checked against measurements. On elemental metals, r²SCAN+rVV10 overbound 14 measured adatoms by a mean 12% of their bonds (0.41 eV), and RPBE erred by 5%. Against nine measured enthalpies of reactions among main-group gases, the bare electronic energies were off by a mean 2% (0.16 eV) in r²SCAN+rVV10, 8% in RPBE, 5% in rev-vdW-DF2 and 2% in HSE06. Against four of tungsten's fluorides, which also lack spin–orbit coupling, r²SCAN+rVV10 overbound by a mean 7% (0.9 eV). Removal energies haven't been checked against measurements, and aren't etch rates. They can jump by several eV between coverages, with how well the hole heals. Of about 1,600 whose remaining atoms another calculation also reached, a fifth were over 10% lower with the rest in its lowest known form. RPBE's removal energies can be far below the others'. In one test each on Si, TiN and HfO₂, relaxing the slabs in RPBE at its own volume raised them by 1, 5 and 19% (up to 0.65 eV), which closed under a fifth of that difference. A second search, twice as hard and from another seed, ended over 0.05 eV a cell above or below the first in 3 of 78 plain overlayers, and in 33 of 76 rebuilt layers. Those 33 differed by a median 3% of the mean reaction energy (0.04 eV), and four by over 10%. On the same structures and one k-point, VASP differed from our DFT code by a mean 0.7% in both 173 reaction energies (0.01 eV) and 100 removal energies (0.03 eV). Lower structures can still have been missed. A rebuilt layer's shift of levels depends on the structure that its search ended in, which all the methods share. In 76 such layers a second search moved it by a mean 22% (0.24 eV) in r²SCAN+rVV10, and by up to 2 eV, with a change of sign. It moved 78 plain overlayers' shifts by a mean 4%, and seven of those by 0.05 to 0.5 eV.", "lowest_structure_in_r²SCAN+rVV10": "Back bonds broken in the cell: 3. Added atoms that lie beneath a neighbour, other than H on N, O or a halogen: 0. Still whole: 0 of the 6 HCl.", "reaction_energies_eV (negative is downhill)": [{"reaction": "HCl(g) → HCl(surface, split or whole)", "mean_from_the_starting_surface": {"r²SCAN+rVV10": -3.85, "RPBE": -3.17, "rev-vdW-DF2": -3.6, "HSE06": -3.68}, "methods_on_its_sign": "they agree", "mean_from_4_to_6_in_the_cell": {"r²SCAN+rVV10": -3.0, "RPBE": -2.24, "rev-vdW-DF2": -2.79, "HSE06": -2.8}}], "taking_off_an_atom": {"about": "The energy to take one atom of the surface into the gas, alone or with ligands from within 5 Å. PET-MAD-S ranked up to 12 unlike atoms that have enough within that reach, mostly with only their own and the nearest others, and DFT relaxed what the easiest of those left behind. That had no further search, so each value is an upper bound on its reaction's energy in this cell. A lone atom was taken from a modified site. Bonds and moves are net changes, since a like atom can drop into the hole. Only these products were tried.", "from_this_surface": [{"leaves_as": "NH₃(g)", "its_unpaired_electrons_in_r²SCAN+rVV10": 0, "energy_eV": {"r²SCAN+rVV10": 6.9, "RPBE": 5.53, "rev-vdW-DF2": 6.41, "HSE06": 6.69}, "methods_on_the_sign": "they agree", "bonds_cut": {"Si–N": 2, "N–H": 2}, "its_ligands": "It had 1 of its 3 ligands, and took 2 from other atoms.", "atoms_tried": 4, "largest_move_of_the_rest_Å": 0.56}]}, "the_modified_layer": {"about": "All in r²SCAN+rVV10, as means over each group. For the surface's own atoms, two numbers are the values before and after the modification. Bonds are judged by distance. A back bond joins two of the starting surface's atoms, other than H and terminal groups, and counts as broken once it's 25% longer or another atom has gone into it. ICOHP (more negative for a stronger covalent bond, and not a bond energy) and the bond order ICOBI come from our DFT code's own, still provisional projection, and compare only between bonds of the same elements. Bader's charges are left out where their basins are in doubt. Löwdin's depend on the projection, and show only trends.", "added_atoms": [{"atoms": "6 Cl, bonded to 1 Si", "height_over_those_Å": 2.02, "Bader_charge_e": -0.79, "Löwdin_charge_e": -0.25, "Cl–Si": {"length_Å": 2.056, "ICOHP_eV": -7.53, "ICOBI": 0.85}}, {"atoms": "6 H, bonded to 1 N", "height_over_those_Å": 1.0, "Bader_charge_e": 0.4, "Löwdin_charge_e": 0.34, "H–N": {"length_Å": 1.011, "ICOHP_eV": -8.65, "ICOBI": 0.86}}], "lowest_and_highest_added_atom_over_the_starting_top_Å": [0.9, 2.52], "mean_distance_to_the_nearest_like_added_atom_Å": {"H": 2.87, "Cl": 3.02}, "the_surface's_atoms": [{"atoms": "6 N, bonded to 1 H of the added atoms", "rise_Å": -0.09, "Bader_charge_e": [-2.28, -2.0], "change_of_Löwdin_charge_e": 0.03, "back_bonds_an_atom": {"before": 2.0, "kept": 2.0}, "kept_back_bonds": {"to": "Si", "length_Å": [1.614, 1.707], "ICOHP_eV": [-10.63, -8.44], "ICOBI": [1.145, 0.815]}}, {"atoms": "6 Si, bonded to 1 Cl of the added atoms", "rise_Å": 0.75, "Bader_charge_e": [3.12, 3.17], "change_of_Löwdin_charge_e": -0.11, "back_bonds_an_atom": {"before": 3.5, "kept": 3.0, "broken": 0.5}, "kept_back_bonds": {"to": "N", "length_Å": [1.666, 1.723], "ICOHP_eV": [-9.27, -8.11], "ICOBI": [0.964, 0.805]}}], "broken_back_bonds_in_the_cell": 3}, "levels_eV": {"about": "The edges are the highest filled and lowest empty levels on the mesh, from the vacuum over the top face. The whole slab's are often states of its untreated back, so the upper half's take only levels with a third or more of their weight above about the starting slab's middle, and can jump by 1 eV or more as a level crosses that share. They are a thin slab's, which may be surface states, and aren't the bulk's ionisation energy or electron affinity.", "edges": {"r²SCAN+rVV10": {"before": {"whole_slab": [-5.14, -3.24], "upper_half": [-5.14, -3.24]}, "after": {"whole_slab": [-6.17, -1.49], "upper_half": [-6.17, -1.49]}}, "HSE06": {"before": {"whole_slab": [-5.7, -2.94], "upper_half": [-5.7, -2.94]}, "after": {"whole_slab": [-6.85, -1.41], "upper_half": [-6.85, -1.29]}}}, "rise_of_the_vacuum_level_over_the_held_atoms'_potential": {"r²SCAN+rVV10": -0.55, "RPBE": -0.46, "rev-vdW-DF2": -0.56, "HSE06": -0.55}}, "other_structures": {"others_that_r²SCAN+rVV10_relaxed_to_within_0.01_to_0.2_eV_a_cell": 0}, "structure": {"about": "Relaxed in r²SCAN+rVV10, in Cartesian Å, and without its 36 deepest atoms.", "cell": [[11.558, 0.0, 0.0], [-1.572, 11.451, 0.0], [0.0, 0.0, 26.0]], "added": ["Cl 5.88 5.61 10.90", "Cl 1.50 9.43 10.90", "Cl 10.26 1.79 10.90", "Cl 3.16 6.91 10.77", "Cl 7.54 3.09 10.77", "Cl -1.21 10.73 10.77", "H -0.25 5.12 9.29", "H 6.93 8.94 9.29", "H 4.13 1.30 9.29", "H 1.96 3.19 9.28", "H 4.77 10.82 9.28", "H 9.15 7.01 9.28"], "others": ["Si 5.74 5.45 8.86", "Si 10.11 1.64 8.86", "Si 1.36 9.27 8.86", "Si 3.50 7.30 8.78", "Si 7.87 3.49 8.78", "Si -0.88 11.12 8.78", "N 7.35 5.07 8.36", "N 2.97 8.88 8.36", "N 5.14 6.99 8.36", "N 0.16 1.25 8.36", "N 0.76 10.81 8.36", "N 9.51 3.18 8.36", "N 6.97 9.09 8.29", "N -0.21 5.27 8.29", "N 4.78 10.99 8.29", "N 4.16 1.45 8.29", "N 9.16 7.18 8.29", "N 1.98 3.36 8.29", "N 9.05 0.43 8.21", "N 0.29 8.06 8.21", "N 4.67 4.25 8.20", "N 6.85 2.33 8.05", "N 2.48 6.15 8.05", "N 9.66 9.97 8.04", "Si 0.82 6.48 7.67", "Si 8.00 10.29 7.67", "Si 5.20 2.66 7.67", "Si 7.40 0.74 7.67", "Si 10.20 8.37 7.67", "Si 3.02 4.56 7.67", "Si 6.06 8.03 7.30", "Si 3.87 9.93 7.30", "Si 3.25 0.39 7.30", "Si 8.25 6.11 7.30", "Si 1.07 2.30 7.30", "Si 10.43 4.21 7.30", "N 7.11 7.02 6.36", "N 2.73 10.83 6.36", "N -0.07 3.20 6.36", "N 4.92 8.93 6.35", "N 2.12 1.29 6.35", "N 9.30 5.11 6.35", "N 0.68 6.33 5.95", "N 7.86 10.14 5.95", "N 5.06 2.51 5.95", "N 7.26 0.59 5.95", "N 10.06 8.22 5.95", "N 2.88 4.41 5.95", "Si 6.14 1.52 5.00", "Si 6.75 11.06 5.00", "Si 3.95 3.42 5.00", "Si 8.94 9.15 5.00", "Si -0.43 7.24 5.00", "Si 1.76 5.33 5.00", "Si 2.61 10.73 4.63", "Si 4.80 8.82 4.63", "Si 2.00 1.19 4.63", "Si 6.99 6.91 4.63", "Si 9.18 5.00 4.63", "Si -0.19 3.10 4.63"]}, "beyond_DFT": {"method": "The RPA is exact exchange and the random-phase approximation's correlation on PBEsol's orbitals, in our DFT code, as single points without spin on the r²SCAN+rVV10 structures, and rSE adds renormalised single excitations. The slabs have one shifted k-point, or 2×2 where that needed a large correction, and 10 Å or more of vacuum, and the response a cutoff of 200 eV, with our DFT code's own corrections for the mesh and that cutoff. A 2×2 mesh moved three such energies by at most 2%, and six with large corrections by 1 to 22% (about 0.02 eV at most). 400 eV moved three on Si(100) by about 1%. These values haven't been checked against measurements.", "k_mesh": "1×1", "reaction": "HCl(g) → HCl(surface, split or whole)", "mean_from_the_starting_surface_eV": {"RPA": -3.69, "RPA+rSE": -3.63}}, "run_times": ["r²SCAN+rVV10 relaxation of the starting surface in our DFT code, with other functionals' single points (96 atoms): 328 s on 16 vCPUs (AMD EPYC).", "r²SCAN+rVV10 relaxations of a gas in our DFT code, with other functionals' single points, 2 runs (2 to 4 atoms): 56 to 291 s each on 8 vCPUs (AMD EPYC).", "relaxations with the treatment undone, on the learned potential PET-MAD-S (1.6): 25 s on 16 vCPUs (AMD EPYC 9755).", "HSE06 single points in our DFT code, from r²SCAN+rVV10's states, 2 runs (96 to 108 atoms): 635 to 1,357 s each on 32 vCPUs (AMD EPYC 9755, Intel Xeon).", "basin hopping on the learned potentials PET-MAD-XS and PET-MAD-S (1.6), 3 runs (108 atoms): 2,077 to 3,480 s each on 16 vCPUs (AMD EPYC).", "random changes to structures, with no calculation: 9 s on 4 vCPUs (Intel Xeon).", "relaxations with a learned potential, and not DFT, 4 runs (108 atoms): 1 to 30 s each on one shared H100.", "r²SCAN+rVV10 relaxations of a coverage's candidates in our DFT code, with other functionals' single points (108 atoms): 877 s on 16 vCPUs (AMD EPYC).", "r²SCAN+rVV10 relaxations of the surfaces that products leave behind, in our DFT code, with other functionals' single points (104 atoms): 719 s on 16 vCPUs (Intel Xeon).", "the RPA on PBEsol's orbitals, in our DFT code, 3 runs (2 to 108 atoms): 12 to 46 s each on one H100."]}